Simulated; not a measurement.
{"formula": "KScP2O7", "space_group": "P2_1/c", "property": "orbital make-up of the electronic states", "method": {"name": "r²SCAN, with Löwdin's projections of the states", "program": "our DFT code", "known_error": "In our tests on 61 crystals, our DFT code and VASP agreed within 0.05 eV on a centre and 1 point on a share nine times in ten, but another choice of orbitals often changes a share by 10 to 60% of itself, and typically moves a centre by 0.1 eV, or by 0.3 for an early metal's d and 0.7 for a metal's p."}, "notes": ["Our DFT code projects the states on free atoms' orbitals, made orthogonal by Löwdin's method, and our own script averages over energy, so counts and shares are approximate.", "A shell's centre is the mean energy of the middle 80% of its filled states, over all its element's atoms, and its marks are the means around their 10% and 90% points. Its count includes its share of the bonds, so a formally empty shell has one too.", "What a shell has below the lowest energy that is counted, as in the 2s bands of N, O and F, is left out, so its count can be short.", "Energies are from the valence-band top, and states are counted down to −12 eV, or −17 for K 3p. A shell may have gaps between its marks, so its centre is a mean and needn't be a level. Weight in a distant band can pull a mark far out, and the centre too.", "The shares of the highest filled and the lowest empty state are means over any states that are degenerate with them. Those within 0.3 eV can differ, since a flatter band nearby can outweigh that state.", "The rest of the states lies in shells that aren't named, such as most elements' outer s, or in no orbital, as between the atoms. Most metals' empty p shells aren't projected on, so their neighbours' counts and shares take in part of that weight.", "The d shell of Sc is wide enough to take in part of the neighbours' states, so its weight in the filled states can be too high.", "The remaining notes are on the crystal's structure and ground state.", "The gap in r²SCAN is typically 20 to 30% too narrow, by our tests."], "values": {"filled_shells": {"K 3p": {"electrons_per_atom": 6.0, "centre_eV": -11.2, "lower_mark_eV": -11.2, "upper_mark_eV": -11.1}, "Sc 3d": {"electrons_per_atom": 1.1, "centre_eV": -3.35, "lower_mark_eV": -6.3, "upper_mark_eV": -0.9}, "P 3p": {"electrons_per_atom": 1.1, "centre_eV": -5.04, "lower_mark_eV": -8.2, "upper_mark_eV": -2.3}, "O 2p": {"electrons_per_atom": 5.0, "centre_eV": -2.67, "lower_mark_eV": -6.2, "upper_mark_eV": -0.5}}, "shares_within_0.3_eV_of_the_valence_band_top_percent": {"O 2p": 98, "Sc 3d": 1, "the rest": 1}, "shares_within_0.3_eV_of_the_conduction_band_bottom_percent": {"Sc 3d": 88, "O 2p": 6, "P 3p": 2, "the rest": 4}, "shares_of_the_highest_filled_state_percent": {"O 2p": 98, "the rest": 1}, "shares_of_the_lowest_empty_state_percent": {"Sc 3d": 85, "P 3p": 5, "O 2p": 5, "the rest": 5}}, "structure": {"cell": {"a": 7.455, "b": 10.42, "c": 8.399, "beta": 106.5}, "sites": [["K", "4e", 0.1753, 0.177, 0.0584], ["Sc", "4e", 0.2344, 0.5986, 0.2585], ["P", "4e", 0.1332, 0.5982, 0.8251], ["P", "4e", 0.443, 0.6395, 0.6919], ["O", "4e", 0.0073, 0.0041, 0.2208], ["O", "4e", 0.0777, 0.7307, 0.7506], ["O", "4e", 0.1428, 0.5924, 0.0058], ["O", "4e", 0.325, 0.6112, 0.5166], ["O", "4e", 0.3406, 0.5668, 0.8125], ["O", "4e", 0.3632, 0.0809, 0.7678], ["O", "4e", 0.4547, 0.7193, 0.2401]], "relaxed_in": "r²SCAN", "starting_structure": "a measured one from the Crystallography Open Database"}, "ground_state": {"method": "r²SCAN", "program": "our DFT code", "energy_above_hull_meV_per_atom": 0, "magnetic_order": "none"}, "notes_on_the_results": {"notes": ["The highest energy at which K 3p holds most of the states is −11.12 eV, and the next band begins 1.60 eV above that."]}, "run_times": {"this_property": ["Our DFT code, r²SCAN single point with density of states (44 atoms, 36 k-points, 336-point k-mesh for the density of states): 1.9 min on 16 vCPUs (AMD EPYC)."]}}